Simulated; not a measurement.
{"formula": "RbPuGeTe3", "space_group": "P2_1/m", "property": "effective masses", "method": {"name": "r²SCAN+rVV10 without spin–orbit coupling or phonons, as the bare bands' conductivity masses, averaged over each edge's carriers at 300 K", "program": "The DFT code and BoltzTraP2 26.3.1", "known_error": "We have no test on magnets or on f bands, whose masses depend strongly on the functional."}, "notes": ["A carrier's mass is the harmonic mean over directions.", "The distance to the next band is the least at one k-point, among the states within 0.1 eV of the edge.", "A density-of-states mass is that of one band with both spins which would hold as many carriers.", "The moments are held in their order, which a real crystal may have lost at 300 K. Another order, even of nearly the same energy, can halve or double a heavy mass.", "In reality an actinide's 5f bands are much changed by spin–orbit coupling and by correlation, which are left out, so the figures for any edge that is made of them are only a rough guide.", "Coordinates of k are in the reciprocal axes of the conventional cell.", "The remaining notes are on the crystal's structure and ground state.", "A partly filled 5f shell has several states in r²SCAN, and a calculation can end in one that is up to 0.1 eV per atom above the lowest, with another gap and another ranking of the magnetic orders.", "With moments on an open 5f shell, the gap in r²SCAN+rVV10 was typically one to two thirds of HSE06's in our tests, both without spin–orbit coupling, which may narrow them.", "With spin–orbit coupling a gap in r²SCAN+rVV10 is usually too narrow, so it needn't be nearer the real one than the gap without.", "r²SCAN+rVV10 can choose the wrong magnetic order, or give one to a crystal that really has none."], "caution": "Some of these results are doubtful; see the notes after them.", "structure": {"cell": {"a": 9.275, "b": 4.315, "c": 11.945, "beta": 110.2}, "sites": [["Rb", "2e", 0.2322, 0.25, 0.2846], ["Pu", "2e", 0.6318, 0.25, 0.1628], ["Ge", "2e", 0.1203, 0.25, 0.5515], ["Te", "2e", 0.107, 0.25, 0.7706], ["Te", "2e", 0.6257, 0.25, 0.8989], ["Te", "2e", 0.6724, 0.25, 0.4365]], "relaxed_in": "r²SCAN+rVV10", "starting_structure": "a calculated one from the Alexandria database"}, "values": {"electron_mass_mₑ": 1.6, "electron_masses_by_direction_mₑ": {"along b": 0.63, "at 4° from a": 5.1, "at 4° from the normal to the ab plane": 42}, "electron_density_of_states_mass_mₑ": 2.6, "effective_density_of_conduction_states_at_300_K_per_cm3": 1.1e+20, "conduction_bottom_at": "zone-boundary point k = (0, 0, 0.5)", "distance_to_the_next_conduction_band_of_its_spin_eV": 0.0, "distance_to_the_conduction_bottom_of_the_other_spin_eV": 0.01, "hole_mass_mₑ": 2.2, "hole_masses_by_direction_mₑ": {"along b": 0.9, "at 5° from the normal to the ab plane": 5.2, "at 5° from a": 17}, "hole_density_of_states_mass_mₑ": 3.3, "effective_density_of_valence_states_at_300_K_per_cm3": 1.5e+20, "valence_top_at": "zone-boundary point k = (0, 0, 0.5)", "distance_to_the_next_valence_band_of_its_spin_eV": 0.0, "distance_to_the_valence_top_of_the_other_spin_eV": 0.4}, "ground_state": {"method": "r²SCAN+rVV10", "program": "dft", "energy_above_hull_meV_per_atom": 38, "magnetic_order": "ferromagnetic", "kind_of_order_is_decided_in_this_method": false}, "notes_on_the_results": {"notes": ["HSE06 puts the valence top near k = (0, 0.05, 0), so the holes' masses may differ from these.", "The gap of these bands, 0.55 eV, is well under HSE06's, 1.07, so their edges may be other states than the real ones, or have other shapes.", "The remaining notes are on the crystal's structure and ground state.", "The ground state's moments on plutonium are the spins alone, without the orbital moments that spin–orbit coupling brings. The real moments on plutonium, and their order, may be quite different, or they may vanish.", "The magnetic order is undecided, since the lowest states are too close to rank with confidence."]}, "run_times": {"this_property": ["r²SCAN+rVV10 single point with band energies, 6 runs (12 atoms, 128 k-points, spin-polarised): from 92 s (bands at 162 k-points) to 5.1 min (bands at 251 k-points) on 16 vCPUs, summing to 22 min.", "BoltzTraP2, band interpolation and Boltzmann transport (12 atoms, 13 bands, 672 irreducible k-points): 18 s on 4 vCPUs (Intel Xeon).", "Together these used 5.9 vCPU-hours."]}}